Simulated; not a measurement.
{"formula": "K3SbSe3", "space_group": "P2_13", "property": "surface energy and band edges", "of": {"face": "(1 1 0)", "termination": "Se, with K at 0.50 Å beneath it as cut"}, "method": {"name": "r²SCAN+rVV10 on a slab, with HSE06 for the band edges that are marked so", "program": "dft", "known_error": "In our tests on ten faces, ionisation energies were on average 0.4 eV off in HSE06 and 0.8 in r²SCAN, and up to 1.1 and 1.7 too low (MgO), and seven faces' affinities 0.3 and 0.4 eV off on average, and up to 0.9 and 1.2; the surface energy is untested."}, "notes": ["The band edges are the crystal's own, and leave out the face's states in the gap.", "The cut breaks 12.0 K–Se (3.24 to 3.53 Å) bonds per nm², for the two new faces together.", "The slab is bare and stoichiometric. A learned potential (PET-OMat) chose its cut and starting positions, from which r²SCAN+rVV10 relaxed it, with its middle held. A reconstruction may have been missed.", "The values leave out spin–orbit coupling.", "The remaining notes are on the crystal's structure and ground state.", "The gap in r²SCAN+rVV10 is typically 20 to 30% too narrow, by our tests."], "structure": {"cell": {"a": 9.711}, "sites": [["K", "4a", 0.0751, 0.0751, 0.0751], ["K", "4a", 0.3138, 0.3138, 0.3138], ["K", "4a", 0.8203, 0.8203, 0.8203], ["Sb", "4a", 0.5313, 0.5313, 0.5313], ["Se", "12b", 0.0023, 0.2215, 0.3936]], "relaxed_in": "r²SCAN+rVV10", "starting_structure": "a measured one from the Crystallography Open Database", "slab": {"atoms": 84, "thickness_A": 20.6, "surface_cell": {"a": 9.71, "b": 13.73, "gamma": 90.0}}}, "values": {"surface_energy_J_per_m2": 0.32, "ionisation_energy_eV": 5.14, "electron_affinity_eV": 2.51, "ionisation_energy_hse06_eV": 5.41, "electron_affinity_hse06_eV": 2.31, "gap_at_face_eV": 2.18, "filled_surface_states_above_valence_top_eV": 0.44, "tensile_surface_stress_averaged_over_directions_N_per_m": -0.1, "outer_atoms_move_out_from_slab_middle_A": {"Se": -0.08}}, "ground_state": {"method": "r²SCAN+rVV10", "program": "dft", "energy_above_hull_meV_per_atom": 0, "magnetic_order": "none"}, "notes_on_the_results": {"notes": ["Another cut of this face gives 0.38 J/m²."]}, "run_times": {"this_property": ["The learned potential PET-OMat, first guess at the structure, which DFT may not use (28 atoms): 18 s on 4 vCPUs (AMD EPYC).", "The learned potential PET-OMat, screening and relaxations of candidate slabs, 3 runs (at most 128 atoms): from 1.8 min (1 face) to 5.5 min (8 faces) on 16 vCPUs (AMD EPYC), summing to 9.4 min.", "r²SCAN+rVV10 relaxation in a fixed cell, 9 runs (cell with vacuum): from 41 s (56 atoms, 4 k-points, 5 steps) to 5.7 min (140 atoms, 2 k-points, 7 steps) on 16 vCPUs, summing to 27 min.", "r²SCAN+rVV10 relaxation in a fixed cell (84 atoms, 2 k-points, cell with vacuum, 6 steps): 6 s on one H100 GPU.", "r²SCAN+rVV10 single point, 13 runs (cell with vacuum): from 29 s (56 atoms, 2 k-points) to 2.9 min (140 atoms, 3 k-points) on 16 vCPUs, summing to 19 min.", "r²SCAN+rVV10 single point, 3 runs (28 atoms): from 24 s (3×3×3 k-mesh) to 56 s (24 k-points) on 4 vCPUs, summing to 2.1 min.", "r²SCAN+rVV10 single point (56 atoms, 6 k-points, cell with vacuum): 4 s on one H100 GPU.", "r²SCAN+rVV10 single point with band energies, 5 runs (cell with vacuum): from 3.3 min (84 atoms, 6 k-points, bands at 12 k-points) to 13 min (140 atoms, 3 k-points, bands at 9 k-points) on 16 vCPUs (Intel Xeon), summing to 39 min.", "r²SCAN+rVV10 single point with band energies (28 atoms, 3×3×3 k-mesh, bands at 1 k-point): 39 s on 4 vCPUs (Intel Xeon).", "HSE06 single point with band energies (28 atoms, 3×3×3 k-mesh, bands at 4 k-points): 3.2 min on 32 vCPUs (Intel Xeon).", "HSE06 single point, 4 runs (cell with vacuum): from 3.0 min (56 atoms, 2 k-points) to 14 min (84 atoms, 2 k-points) on 16 vCPUs (Intel Xeon), summing to 25 min.", "Together these used 34 vCPU-hours and 10 s of an H100.", "These runs were for 5 cuts of its faces together."]}}